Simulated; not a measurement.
{"material": "amorphous Ge₃₁Se₅₂Te₁₇", "nominal_atomic_percent": {"Ge": 31.0, "Se": 52.0, "Te": 17.0}, "how_its_cells_were_made": "A learned potential (a NEP) cooled 6 melts of about 100 atoms (starting temperature 1200 K) at 0.7 K/ps, under 0.3 GPa, and another, PET-MAD, annealed them. VASP, in r²SCAN+rVV10 without spin, then relaxed each glass's atoms and volume at 0 K. The melts were cooled under a load, which was chosen to bring six trial glasses near their measured densities. So fast a quench leaves more disorder than a real glass has, and the composition may really crystallise or unmix.", "cell": "Number 2 of 6. One cell's values scatter about the glass's.", "atoms_in_the_cell": {"Ge": 31, "Se": 52, "Te": 17}, "structure": {"method": "A learned potential's quench, last relaxed in r²SCAN+rVV10 by our DFT code.", "cubic_cell_side_angstrom": 14.656, "positions_angstrom": {"Ge": [[3.49, 10.92, 9.17], [12.45, 10.25, 4.7], [10.08, 5.9, 0.99], [9.17, 12.05, 9.7], [3.18, 3.55, 2.72], [9.44, 3.28, 14.13], [9.3, 11.31, 13.26], [10.56, 9.1, 7.67], [10.07, 0.81, 4.24], [5.11, 5.04, 4.54], [11.76, 3.95, 11.29], [14.09, 3.53, 8.58], [12.94, 12.8, 13.78], [12.81, 6.92, 9.74], [13.75, 1.62, 5.51], [0.87, 9.3, 8.82], [5.25, 13.28, 3.44], [1.3, 11.09, 12.23], [4.7, 2.35, 11.7], [0.78, 10.67, 0.8], [12.52, 11.86, 10.36], [2.57, 13.98, 1.41], [11.09, 8.25, 2.72], [7.46, 14.28, 6.32], [4.13, 14.3, 10.46], [2.1, 1.69, 7.51], [7.86, 3.14, 5.94], [9.97, 14.53, 0.41], [3.16, 9.95, 3.58], [3.68, 4.86, 14.09], [7.72, 6.69, 6.68]], "Se": [[5.47, 0.23, 5.2], [1.54, 8.92, 2.23], [7.99, 12.5, 11.72], [0.1, 5.65, 9.46], [0.92, 2.13, 9.68], [12.94, 7.98, 4.17], [9.69, 9.69, 9.8], [11.6, 10.94, 12.72], [5.07, 14.22, 1.31], [8.99, 12.4, 0.7], [14.58, 9.48, 13.65], [9.08, 13.35, 4.89], [6.29, 7.07, 4.76], [5.22, 9.78, 2.41], [3.46, 14.27, 8.25], [11.44, 1.33, 6.1], [8.16, 1.4, 0.2], [13.77, 8.98, 10.41], [11.78, 3.19, 9.03], [10.58, 10.49, 3.24], [2.55, 11.87, 14.4], [1.3, 11.63, 8.55], [6.23, 0.73, 10.92], [9.38, 6.66, 3.1], [14.11, 11.86, 4.45], [2.85, 0.9, 12.06], [5.56, 3.63, 6.37], [9.8, 2.72, 11.86], [8.23, 5.32, 14.29], [2.96, 8.68, 9.81], [11.82, 7.08, 7.6], [2.8, 5.39, 4.22], [5.51, 3.36, 13.64], [9.29, 4.92, 6.56], [4.39, 3.95, 9.93], [0.33, 0.04, 6.67], [4.36, 12.01, 11.11], [11.87, 10.9, 6.93], [2.06, 3.58, 0.68], [6.78, 6.88, 8.9], [11.52, 0.07, 13.32], [14.31, 13.17, 11.79], [5.54, 3.83, 2.52], [14.32, 3.83, 6.24], [11.23, 3.84, 0.92], [11.52, 7.74, 0.43], [8.38, 2.41, 3.73], [11.38, 0.29, 2.35], [8.25, 1.46, 7.57], [10.88, 13.61, 9.51], [8.82, 8.74, 6.1], [11.22, 6.28, 11.37]], "Te": [[6.84, 11.25, 3.73], [8.56, 8.81, 13.48], [14.46, 1.65, 2.99], [6.34, 8.65, 11.9], [13.75, 3.34, 12.82], [14.6, 5.89, 13.36], [3.26, 8.59, 5.91], [2.76, 12.52, 3.97], [2.31, 5.53, 12.0], [13.69, 12.34, 1.81], [6.88, 12.73, 8.38], [4.28, 8.81, 13.71], [2.38, 1.41, 3.95], [6.93, 4.58, 9.87], [5.14, 10.76, 7.12], [4.83, 6.77, 0.77], [0.57, 8.19, 6.49]]}}, "density": {"method": "The volume that VASP's r²SCAN+rVV10 gave after the learned potential's quench.", "known_error": "It was about 4% under the measured density in 32 chalcogenide glasses and films.", "g_per_cm3": 4.5}, "thermal_conductivity": {"method": "Calculated by the harmonic theory of Allen and Feldman, in r²SCAN+rVV10 without spin, by our plane-wave PAW DFT code. That relaxed the cell's atoms again at its volume, to 0.003 eV/Å, and found its force constants by perturbation theory, at 300 eV and Γ. They were interpolated to 4×4×4 wavevectors, with the long-ranged forces of the Born charges. A mode's diffusivity sums its couplings to the others by the heat flux, and we gave that sum's delta function a Gaussian's standard deviation of 0.37 meV, which is four spacings of the lower half of the modes. The modes have Bose–Einstein statistics, and the structure is frozen at every temperature. Anharmonicity, the long free paths of sound waves, any electrons' heat and a film's interfaces are left out.", "known_error": "It usually reads low, and it failed its check on changes. For about 35 chalcogenide glasses and films at room temperature, it gave a median of about 0.75 of the measured value, and 0.6 to 1.15 for eight in ten. Most bulk selenides read about 0.7, as did Ge₂Sb₂Te₅, the best-measured film, while one laboratory's films and two Te-rich glasses mostly read high. It followed the changes among bulk Ge–Ga–Se glasses, but among like tellurides it did worse than assuming none. Other temperatures are unchecked, and many such glasses soften or crystallise below 600 K.", "at_300_k_w_per_m_k": 0.15, "along_x_y_and_z_at_300_k_w_per_m_k": [0.138, 0.145, 0.167], "by_temperature_w_per_m_k": {"100 K": 0.135, "150 K": 0.144, "200 K": 0.147, "250 K": 0.149, "300 K": 0.15, "400 K": 0.151, "500 K": 0.152, "600 K": 0.152}}, "dielectric_response": {"method": "Perturbation theory in r²SCAN+rVV10 by our DFT code, on one shifted k-point, with the ions' part from the harmonic modes at Γ. One soft mode can dominate that part in a cell.", "known_error": "These weren't checked against measurements, and defect levels in a quenched cell's gap can inflate them. In 99 chalcogenide cells the electronic constant was a median 6% above that of a method in VASP, and the static one 9%. In this cell, the program warned that the k-points may be too few for this response.", "electronic_dielectric_constant": 7.62, "static_dielectric_constant": 11.4, "mean_born_charges_e": {"Ge": 2.43, "Se": -1.43, "Te": -0.04}}, "run_times": ["r²SCAN+rVV10 relaxation, perturbation theory with a field and Allen–Feldman sums in our DFT code (100 atoms): 1,124 s on 16 vCPUs (AMD EPYC)."]}